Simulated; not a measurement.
{"formula": "Ge3Te4", "space_group": "R-3m", "property": "electric field gradients and quadrupole couplings", "method": {"name": "r²SCAN+rVV10", "program": "dft", "known_error": "In our tests on 74 crystals, 83 quadrupole couplings of various elements lay typically 10% from the measured ones, and within 25% four times in five, though small ones can be far off."}, "notes": ["The gradients are for atoms at rest. Vzz is the tensor's principal value of largest size. A coupling is the size of eQVzz/h, for the isotope's tabulated quadrupole moment Q (Stone, IAEA, INDC(NDS)-0833, 2021). A site's number counts its element's sites in the structure's order.", "Spin–orbit coupling is left out, which can move the gradients at and beside Te. In our tests it moved some heavy elements' by next to nothing, and Bi's in Bi₂Se₃ by over half."], "caution": "Some of these results are doubtful; see the notes after them.", "structure": {"cell": {"a": 4.01, "c": 41.085}, "sites": [["Ge", "3a", 0, 0, 0], ["Ge", "6c", 0, 0, 0.2431], ["Te", "6c", 0, 0, 0.1275], ["Te", "6c", 0, 0, 0.3752]], "relaxed_in": "r²SCAN+rVV10", "starting_structure": "a calculated one from the Alexandria database"}, "values": {"sites": {"Ge1": {"Vzz_1e21_V_per_m2": 0.97, "asymmetry": 0.0, "Vzz_axis": "along c", "isotope": "73Ge", "quadrupole_coupling_size_MHz": 4.59, "highest_NQR_line_MHz": 0.764}, "Ge2": {"Vzz_1e21_V_per_m2": 0.49, "asymmetry": 0.0, "Vzz_axis": "along c", "isotope": "73Ge", "quadrupole_coupling_size_MHz": 2.34, "highest_NQR_line_MHz": 0.39}, "Te1": {"Vzz_1e21_V_per_m2": -4.15, "asymmetry": 0.0}, "Te2": {"Vzz_1e21_V_per_m2": 7.13, "asymmetry": 0.0}}}, "ground_state": {"method": "r²SCAN+rVV10", "program": "dft", "energy_above_hull_meV_per_atom": 29, "magnetic_order": "none"}, "notes_on_the_results": {"notes": ["At Ge1, a coarser mesh of k-points changes the gradient by 6%.", "At Ge2, a coarser mesh of k-points changes the gradient by 7%.", "By Löwdin's projections, Ge1's p orbital along the axis of Vzz holds 0.78 electrons, and the two across it 0.79 each on average; Ge2's p orbital along the axis of Vzz holds 0.80 electrons, and the two across it 0.78 each on average. These counts move charge from anions to cations, so they compare only between sites with like neighbours, and to about 0.03 electron. In our tests an imbalance of under 0.2 electron followed the gradient poorly.", "At Te1 and Te2, a coarser mesh of k-points may change the gradient by up to a quarter, or by 0.04 × 10²¹ V/m² where it is small."]}, "run_times": {"this_property": ["r²SCAN+rVV10 single point with electric field gradients, 2 runs (7 atoms): 6 s (1,024 k-points) and 8 s (2,000 k-points) on 16 vCPUs (AMD EPYC).", "r²SCAN+rVV10 single point (7 atoms, 432 k-points): 14 s on 4 vCPUs (AMD EPYC).", "Together these used 4.7 vCPU-minutes."]}}